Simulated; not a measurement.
{"formula": "MgTa2N3", "space_group": "P6_3/mcm", "property": "plasma frequency and Fermi velocity", "method": {"name": "r²SCAN", "program": "The DFT code and BoltzTraP2 26.3.1", "known_error": "In our tests on 28 metals, its plasma frequencies missed the measured ones by 13% in the median and were mostly too high, most of all in the magnets Fe and FeSn, at 1.7 and 2.6 times the measured."}, "caution": "Some of these results are doubtful; see the notes after them.", "structure": {"cell": {"a": 5.207, "c": 10.445}, "sites": [["Mg", "4d", "1/3", "2/3", 0], ["Ta", "2b", 0, 0, 0], ["Ta", "6g", 0.3359, 0, 0.25], ["N", "12k", 0.3288, 0, 0.6197]], "relaxed_in": "r²SCAN", "starting_structure": "a calculated one from the Materials Project"}, "values": {"plasma_frequency_eV": null, "rms_fermi_velocity_1e5_m_per_s": null, "resistivity_times_mean_free_path_1e-16_ohm_m2": null}, "ground_state": {"method": "r²SCAN", "program": "dft", "energy_above_hull_meV_per_atom": 0, "magnetic_order": "none"}, "notes_on_the_results": {"notes": ["BoltzTraP2 interpolated the bands from 455 irreducible k-points. The sums over the Fermi surface are at 300 K, without spin–orbit coupling. The plasma frequency is Drude's, unscreened. All electrons are taken to have one mean free path λ, which isn't calculated. Correlations that make electrons heavier are left out. The figures below failed a check, so they are only a guide, and aren't given as values.", "The plasma frequency is 0.35 eV in the ab plane and 0.15 along c, with a root mean square of 0.30. The root-mean-square velocity is 3.60 × 10⁵ m/s.", "The resistivity times λ is 1800 × 10⁻¹⁶ Ω m² in the ab plane and 5100 along c, with a harmonic mean of 2300. A product of over 999 isn't given as a value, since it is only rough, and the k-mesh's noise can make it far too low.", "With under 0.02 states per eV and atom at the Fermi level the sums are unsure, since the k-meshes may miss or misjudge such small pockets of carriers.", "A plasma frequency under 0.2 eV may be mostly the k-mesh's noise.", "The remaining notes are on the crystal's structure and ground state.", "The ground state's bands, in r²SCAN, touch or overlap only slightly, and that functional can close a real gap."]}, "run_times": {"this_property": ["r²SCAN single point with band energies, 7 runs (24 atoms, 256 k-points): from 8 s (bands at 36 k-points) to 27 s (bands at 320 k-points) on 16 vCPUs (AMD EPYC), summing to 2.1 min.", "BoltzTraP2, band interpolation and Boltzmann transport, 4 runs (24 atoms, 4 bands): from 2 s (36 irreducible k-points) to 3 s (455 irreducible k-points) on 4 vCPUs, summing to 9 s.", "Together these used 35 vCPU-minutes."]}}